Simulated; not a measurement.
{"formula": "HfZr3C2", "space_group": "P-3m1", "property": "electric field gradients and quadrupole couplings", "method": {"name": "r²SCAN", "program": "dft", "known_error": "These runs use the DFT code's usual PAW data, as the ground state did."}, "notes": ["The gradients are for atoms at rest. Vzz is the tensor's principal value of largest size. A coupling is the size of eQVzz/h, for the isotope's tabulated quadrupole moment Q (Stone, IAEA, INDC(NDS)-0833, 2021). A site's number counts its element's sites in the structure's order.", "Spin–orbit coupling is left out, which can move the gradients at and beside Hf. In our tests it moved some heavy elements' by next to nothing, and Bi's in Bi₂Se₃ by over half.", "The gradients are those of the magnetic state, whose order, uneven filling of the orbitals or slight distortion can give a site a gradient or an asymmetry that the structure's symmetry forbids. Where it makes a site's atoms differ, the largest is given. An NQR line leaves out the hyperfine field of that order, which would split it."], "caution": "Some of these results are doubtful; see the notes after them.", "values": {"sites": {"Hf": {"Vzz_1e21_V_per_m2": 1.76, "asymmetry": 0.0, "Vzz_axis": "along c", "isotope": "177Hf", "quadrupole_coupling_size_MHz": 144, "highest_NQR_line_MHz": 30.8}, "Zr": {"Vzz_1e21_V_per_m2": 1.48, "asymmetry": 0.65, "isotope": "91Zr", "quadrupole_coupling_size_MHz": 6.31, "highest_NQR_line_MHz": 1.77}, "C1": {"Vzz_1e21_V_per_m2": 0.21, "asymmetry": 0.0}, "C2": {"Vzz_1e21_V_per_m2": -0.21, "asymmetry": 0.89}}}, "structure": {"cell": {"a": 6.62, "c": 5.421}, "sites": [["Hf", "2d", "1/3", "2/3", 0.2266], ["Zr", "6i", 0.1665, 0.8335, 0.7638], ["C", "1a", 0, 0, 0], ["C", "3e", 0.5, 0, 0]], "relaxed_in": "r²SCAN", "starting_structure": "a calculated one from the Alexandria database"}, "ground_state": {"method": "r²SCAN", "program": "dft", "energy_above_hull_meV_per_atom": 53, "magnetic_order": "antiferromagnetic"}, "notes_on_the_results": {"notes": ["At Zr, C1 and C2, a coarser mesh of k-points may change the gradient by up to a quarter, or by 0.04 × 10²¹ V/m² where it is small.", "Where the asymmetry is near 1, Vzz's sign and axis say little.", "The remaining notes are on the crystal's structure and ground state.", "Only some starts reach its moments, and DFT often gives such a metal moments that the real one lacks, so this one's may not be real."]}, "run_times": {"this_property": ["r²SCAN single point with electric field gradients (12 atoms, 1,125 k-points, spin-polarised): 3.8 min on 16 vCPUs (Intel Xeon).", "r²SCAN single point with electric field gradients on a coarser k-mesh as a check (12 atoms, 576 k-points, spin-polarised): 4.3 min on 4 vCPUs (Intel Xeon).", "Together these used 77 vCPU-minutes."]}}